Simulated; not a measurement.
{"material": "amorphous Si₀.₅Zr₀.₅O₁.₄₅N₀.₃₆ on GaN", "family": "amorphous insulators on GaN and silicon carbide", "design": {"channel": "GaN", "host": "Zr", "guest": "Si", "share": 0.5, "nitrogen": 0.2}, "what": "one cell of amorphous Si₀.₅Zr₀.₅O₁.₄₅N₀.₃₆", "formula": "Zr19N14O55Si19", "method": "Quenched from the melt with the learned potential PET-MAD, which also gave the vibrations, and relaxed with its cell in r²SCAN (our DFT code). The gap with vibrations is from one snapshot, so its difference from the gap at rest is noisy. A gap is at Γ. It passes over one filled level for every 20 anions, and up to as many empty ones that are spread over fewer than ten atoms. The optical permittivity is from r²SCAN in VASP.", "check_against_measurements": {"summary": "Barriers for holes were compared with 18 photoemission values from three groups, mostly of simple oxides on GaN. A change of insulator within one group's values was 0.63 eV off, against 1.03 eV for predicting no change, but among the metal oxides alone it was hardly better than predicting no change. Barriers for electrons failed the same check (1.6 eV off, no better than no change), and oxynitrides, the interface's own dipole and the other properties are unchecked.", "properties": {"barrier for holes": {"bar": "missed, with an error in a change of 0.63 eV, where 0.5 was allowed and predicting no change gives 1.03", "least_change_taken_as_resolved": "0.65 eV"}}, "failed": {"barrier for electrons": "an error in a change of 1.63 eV, against a bar of 0.50 and 1.60 for predicting no change"}}, "known_limit": "Against 12 measured cases on GaN and SiC, ten of this method's conduction edges were within about 0.8 eV, as often high as low. MgO's was about 3 eV too low, and that of an oxide of Al and Ti 1.5 eV too high. So a change in the barrier for electrons between insulators was no better than predicting none.", "caveats": ["By our own rule, a cell is partly crystallised if its cations' strongest Bragg peak is over half a perfect crystal's. Glassy ones have 0.15 to 0.4 of it, and some lie between.", "The hybrid's gaps of these glasses can miss those of real films by about 2 eV either way. Silica's is 9.9 eV against a measured 8.9 (Afanas'ev and Stesmans, 2000), and MgO's barriers on GaN are 2.3 eV for holes and 0.1 for electrons, against a measured 1.2 and 2.8 (Supardan and colleagues, 2019)."], "quench_ps": 14.1, "partly_crystallised": false, "density_g_cm3": 3.791, "optical_permittivity_zz": 3.609, "gap_ev": {"r2scan": 3.723, "hse06": 4.669, "dielectric_dependent_pbe0": 5.669, "dielectric_dependent_pbe0_with_vibrations": 5.702}, "cations": {"Si": {"anions_around": 4.0, "median_bond_angstrom": 1.646}, "Zr": {"anions_around": 5.789, "median_bond_angstrom": 2.126}}, "largest_force_left_ev_angstrom": 0.034, "structure_from_learned_potential": {"lattice_angstrom": [[11.461, 0.0, 0.0], [0.0, 11.461, 0.0], [0.0, 0.0, 11.461]], "sites_fractional": [["Zr", 0.4146, 0.9254, 0.6577], ["Zr", 0.8996, 0.074, 0.0645], ["Si", 0.7468, 0.6349, 0.8639], ["O", 0.0182, 0.9427, 0.047], ["O", 0.1518, 0.3942, 0.9506], ["Zr", 0.4809, 0.5974, 0.8752], ["O", 0.4418, 0.6567, 0.0343], ["Si", 0.8713, 0.375, 0.1763], ["N", 0.4686, 0.2861, 0.4601], ["O", 0.7474, 0.1139, 0.656], ["O", 0.8619, 0.0547, 0.4541], ["Zr", 0.1557, 0.0154, 0.1716], ["O", 0.7997, 0.5981, 0.7356], ["Zr", 0.2542, 0.4887, 0.6898], ["N", 0.9567, 0.1829, 0.9133], ["O", 0.3493, 0.601, 0.77], ["O", 0.0018, 0.8661, 0.5593], ["O", 0.9483, 0.2697, 0.6849], ["O", 0.1936, 0.6385, 0.2031], ["Si", 0.8734, 0.3079, 0.9303], ["O", 0.9863, 0.5437, 0.5558], ["Si", 0.2607, 0.1876, 0.71], ["N", 0.7856, 0.3922, 0.5641], ["N", 0.7543, 0.9899, 0.0143], ["O", 0.8775, 0.8749, 0.3242], ["Zr", 0.3926, 0.0248, 0.9243], ["Zr", 0.0667, 0.3164, 0.283], ["Zr", 0.1397, 0.8727, 0.4641], ["O", 0.5689, 0.8442, 0.055], ["Si", 0.3684, 0.317, 0.3572], ["Si", 0.5279, 0.7268, 0.126], ["O", 0.6179, 0.3439, 0.0619], ["O", 0.0276, 0.2316, 0.4551], ["N", 0.5261, 0.0635, 0.5764], ["O", 0.6602, 0.8567, 0.2802], ["O", 0.1377, 0.8526, 0.2748], ["Si", 0.4427, 0.2944, 0.8104], ["O", 0.6749, 0.2172, 0.4552], ["O", 0.0051, 0.4096, 0.1502], ["Zr", 0.4482, 0.3128, 0.0714], ["Si", 0.1532, 0.1674, 0.4617], ["O", 0.6291, 0.4832, 0.3307], ["O", 0.5253, 0.0773, 0.3335], ["O", 0.0959, 0.4895, 0.7547], ["Si", 0.646, 0.3921, 0.9321], ["Si", 0.0931, 0.7175, 0.2585], ["O", 0.7735, 0.661, 0.3337], ["Si", 0.4253, 0.1012, 0.232], ["O", 0.7782, 0.0707, 0.2326], ["N", 0.137, 0.1961, 0.1464], ["Si", 0.0929, 0.5575, 0.4672], ["O", 0.2756, 0.8794, 0.5637], ["O", 0.3181, 0.014, 0.24], ["O", 0.2167, 0.552, 0.5363], ["O", 0.2409, 0.0341, 0.0047], ["Zr", 0.6213, 0.4104, 0.4866], ["Zr", 0.1764, 0.2274, 0.98], ["O", 0.3956, 0.8813, 0.8316], ["O", 0.9777, 0.7095, 0.1833], ["O", 0.3391, 0.0781, 0.7526], ["N", 0.4, 0.2449, 0.2303], ["O", 0.9857, 0.0601, 0.2403], ["O", 0.3565, 0.4518, 0.0852], ["Zr", 0.858, 0.9477, 0.6101], ["O", 0.7411, 0.306, 0.8717], ["Zr", 0.9055, 0.4596, 0.6854], ["Si", 0.9968, 0.165, 0.7705], ["N", 0.3773, 0.22, 0.9296], ["O", 0.2123, 0.1527, 0.585], ["O", 0.5511, 0.2273, 0.7451], ["O", 0.842, 0.2791, 0.072], ["O", 0.6938, 0.5256, 0.9393], ["Zr", 0.8411, 0.2316, 0.5291], ["O", 0.7602, 0.8626, 0.7244], ["Si", 0.8779, 0.0168, 0.3196], ["Si", 0.7617, 0.7988, 0.3602], ["O", 0.5837, 0.0118, 0.8036], ["Si", 0.5442, 0.1548, 0.4593], ["N", 0.9263, 0.434, 0.8822], ["Si", 0.0612, 0.4955, 0.9015], ["O", 0.4439, 0.7213, 0.2385], ["N", 0.8112, 0.7413, 0.9405], ["N", 0.0674, 0.6335, 0.945], ["O", 0.1412, 0.1835, 0.7914], ["Zr", 0.9744, 0.7538, 0.0138], ["O", 0.146, 0.0402, 0.4043], ["O", 0.4935, 0.0713, 0.105], ["Zr", 0.6881, 0.8715, 0.8881], ["O", 0.0883, 0.6895, 0.4027], ["O", 0.3557, 0.4555, 0.3322], ["O", 0.2324, 0.2617, 0.3858], ["N", 0.615, 0.7015, 0.8182], ["Zr", 0.6558, 0.7085, 0.6305], ["O", 0.9693, 0.0435, 0.7089], ["N", 0.5116, 0.4135, 0.8686], ["Si", 0.608, 0.1052, 0.6953], ["O", 0.5169, 0.7982, 0.61], ["O", 0.0942, 0.4659, 0.3634], ["Si", 0.7063, 0.5686, 0.2496], ["O", 0.8837, 0.3045, 0.2991], ["O", 0.5922, 0.5559, 0.5777], ["N", 0.3272, 0.3198, 0.7171], ["Zr", 0.3476, 0.5749, 0.2045], ["O", 0.7501, 0.8121, 0.502], ["O", 0.6364, 0.6409, 0.1514], ["Zr", 0.6455, 0.9808, 0.157], ["O", 0.7933, 0.4891, 0.1745]]}, "structure_after_r2scan": {"lattice_angstrom": [[11.654, -0.387, 0.29], [-0.387, 11.284, 0.227], [0.29, 0.227, 11.16]], "sites_fractional": [["Zr", 0.4112, 0.9163, 0.6615], ["Zr", 0.8927, 0.0797, 0.0609], ["Si", 0.7527, 0.6457, 0.8571], ["O", 0.0102, 0.9552, 0.0501], ["O", 0.1577, 0.4422, 0.8828], ["Zr", 0.4675, 0.6023, 0.8686], ["O", 0.4499, 0.6061, 0.0514], ["Si", 0.8786, 0.3767, 0.1817], ["N", 0.4643, 0.2649, 0.4608], ["O", 0.7499, 0.1285, 0.6572], ["O", 0.863, 0.0589, 0.4573], ["Zr", 0.1562, 0.0199, 0.1627], ["O", 0.8032, 0.6135, 0.7225], ["Zr", 0.2367, 0.4871, 0.7023], ["N", 0.9254, 0.1853, 0.9023], ["O", 0.3438, 0.6048, 0.758], ["O", 0.9933, 0.851, 0.5684], ["O", 0.9595, 0.2828, 0.6723], ["O", 0.195, 0.6802, 0.1709], ["Si", 0.8607, 0.3129, 0.9262], ["O", 0.9962, 0.4892, 0.5052], ["Si", 0.2585, 0.1887, 0.7238], ["N", 0.7748, 0.3896, 0.5761], ["N", 0.7486, 0.9846, 0.0225], ["O", 0.8786, 0.8832, 0.3155], ["Zr", 0.3996, 0.0234, 0.9327], ["Zr", 0.0791, 0.3006, 0.2642], ["Zr", 0.1368, 0.8663, 0.4736], ["O", 0.5683, 0.8164, 0.0689], ["Si", 0.3816, 0.2947, 0.347], ["Si", 0.5256, 0.6926, 0.1432], ["O", 0.614, 0.3623, 0.0767], ["O", 0.038, 0.2401, 0.4487], ["N", 0.5323, 0.0558, 0.5888], ["O", 0.6586, 0.8382, 0.2952], ["O", 0.1142, 0.8654, 0.2807], ["Si", 0.4522, 0.3028, 0.8168], ["O", 0.6746, 0.2139, 0.4498], ["O", 0.0136, 0.406, 0.1409], ["Zr", 0.4463, 0.3431, 0.0935], ["Si", 0.1531, 0.1722, 0.4695], ["O", 0.6389, 0.4638, 0.355], ["O", 0.5226, 0.0553, 0.3379], ["O", 0.0741, 0.5511, 0.7202], ["Si", 0.6495, 0.4071, 0.9399], ["Si", 0.0903, 0.7261, 0.2512], ["O", 0.7788, 0.6557, 0.3468], ["Si", 0.4234, 0.0731, 0.2355], ["O", 0.7775, 0.0687, 0.2348], ["N", 0.1557, 0.207, 0.1239], ["Si", 0.1175, 0.5332, 0.4413], ["O", 0.2712, 0.876, 0.5716], ["O", 0.3013, 0.0046, 0.2611], ["O", 0.2242, 0.5211, 0.527], ["O", 0.2529, 0.992, 0.0181], ["Zr", 0.6101, 0.3949, 0.5173], ["Zr", 0.2133, 0.2936, 0.9713], ["O", 0.4118, 0.8745, 0.8419], ["O", 0.9722, 0.7048, 0.1883], ["O", 0.3302, 0.0767, 0.7626], ["N", 0.4159, 0.2186, 0.2235], ["O", 0.9896, 0.0914, 0.2406], ["O", 0.2948, 0.4283, 0.0656], ["Zr", 0.8642, 0.9506, 0.6143], ["O", 0.7287, 0.3111, 0.8789], ["Zr", 0.905, 0.4696, 0.6702], ["Si", 0.9945, 0.1775, 0.7672], ["N", 0.3925, 0.2276, 0.9494], ["O", 0.2118, 0.1776, 0.5936], ["O", 0.5518, 0.2462, 0.7281], ["O", 0.8374, 0.286, 0.0767], ["O", 0.7225, 0.5313, 0.9467], ["Zr", 0.8418, 0.245, 0.5134], ["O", 0.7393, 0.8791, 0.7232], ["Si", 0.8796, 0.0273, 0.3188], ["Si", 0.7678, 0.7951, 0.3642], ["O", 0.5854, 0.0372, 0.8284], ["Si", 0.546, 0.1423, 0.4588], ["N", 0.9264, 0.4383, 0.8661], ["Si", 0.0468, 0.5304, 0.8713], ["O", 0.4246, 0.687, 0.2475], ["N", 0.8091, 0.7603, 0.9309], ["N", 0.0518, 0.6585, 0.9362], ["O", 0.1358, 0.194, 0.8083], ["Zr", 0.962, 0.769, 0.0156], ["O", 0.1323, 0.0386, 0.4318], ["O", 0.4872, 0.029, 0.1105], ["Zr", 0.6764, 0.8748, 0.8965], ["O", 0.1076, 0.6763, 0.3946], ["O", 0.392, 0.4275, 0.2799], ["O", 0.2402, 0.2544, 0.3726], ["N", 0.6162, 0.6944, 0.8241], ["Zr", 0.6469, 0.7088, 0.6305], ["O", 0.9761, 0.0529, 0.7038], ["N", 0.5205, 0.428, 0.8731], ["Si", 0.6128, 0.1154, 0.7017], ["O", 0.5074, 0.7885, 0.6147], ["O", 0.1559, 0.4712, 0.3153], ["Si", 0.7139, 0.5567, 0.267], ["O", 0.8904, 0.3045, 0.3093], ["O", 0.5814, 0.5471, 0.5961], ["N", 0.3276, 0.3252, 0.7431], ["Zr", 0.3054, 0.5606, 0.1961], ["O", 0.7563, 0.8135, 0.5074], ["O", 0.6357, 0.6222, 0.1739], ["Zr", 0.6405, 0.965, 0.1712], ["O", 0.8076, 0.4915, 0.1876]]}, "run_times": ["r²SCAN and HSE06 on the channel's crystal in our DFT code (4 atoms): 11 s on 16 vCPUs (Intel Xeon).", "melt, quench and vibrations of the glass with PET-MAD, 6 runs (107 atoms): 1,983 to 2,077 s each on 4 vCPUs (AMD EPYC).", "r²SCAN relaxation of the glass in our DFT code, 6 runs (107 atoms): 164 to 730 s each on 16 vCPUs (AMD EPYC, Intel Xeon).", "levels of the glass in our DFT code, once with HSE06 and twice with dielectric-dependent PBE0, 6 runs (107 atoms): 337 to 569 s each on 16 vCPUs (Intel Xeon).", "melt and quench of the insulator on the channel with PET-MAD, 10 runs (289 atoms): 852 to 2,166 s each on 16 vCPUs (AMD EPYC, Intel Xeon).", "r²SCAN relaxation of the stack in our DFT code, 10 runs (379 atoms): 428 to 929 s each on 16 vCPUs (Intel Xeon)."]}